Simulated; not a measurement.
{"step": "CHC* → CH* + C*", "covered_by": "CO*, 4 in the cell, or 3.9 a nm²", "face": "Ru(0001)", "about": "Part of a network of reactions for the thermal atomic layer deposition of Ru on itself. The slab was cut from the crystal at rev-vdW-DF2's lattice (a = 2.711, c = 4.276 Å), and is 6.4 Å thick, with its lowest 50% of atoms held. In rev-vdW-DF2's tests of this slab with Cl, CO and an adatom, a finer k-mesh than the energies' moved an energy of adsorption by up to 0.01 eV (0.5%), a wider cell (where the site was the same) by 0.01 eV (0.6%), and more held layers by 0.07 eV (3.3%), where the percentages are of those energies' mean size.", "method": "Plane-wave PAW DFT in our DFT code. rev-vdW-DF2 made the structures and vibrations, from starts that learned potentials proposed, and r²SCAN+rVV10, optB88-vdW and RPBE are single points on those structures. optB88-vdW is close kin to rev-vdW-DF2, so their agreement shows little. RPBE has no dispersion, so it binds large fragments too weakly, to the slab and to each other. A star marks what is adsorbed. Energies are electronic, with no zero-point energy unless they say so. PET-MAD ran with D3 dispersion. The slab is Ru64, with its lowest 32 atoms held, in a cell of 1.02 nm² by 22.5 Å, with a dipole correction. Its k-mesh is 2×2 shifted for structures and 3×3 shifted for energies, which are extrapolated from a Gaussian smearing of 0.2 eV. Each energy had a search for lower electronic states. rev-vdW-DF2's also tested for a magnet, and the other methods have spin only where it found one. In a bond or a structure the slab's atoms are marked (s) and the layer's (l), and z is from the slab's highest atom under the layer alone. Atoms count as bonded within 1.22 times the sum of their covalent radii plus 0.1 Å, and hollows of different stacking aren't told apart. Wavenumbers are with the slab held still, so by the reduced mass the stretch of a bond to one of its atoms is too low, by up to about half where that atom is much the lighter. The layer is held still too, so the stretch of a heavy atom's bond to one of its light atoms can be several times too low. The layer's copies are spectators, and whatever the equation names is added to them. Every structure has that same count, which stay whole on the slab but are arranged anew, and its energy is taken against the layer alone, as its own search arranged it, which needn't be the lowest way. What is added can squeeze the spectators into the rest of a small cell, which can cost more than on a wide face at this coverage. Only a metal atom that is added, bare or in a complex, may bond to spectators, and not if one of its ligands is their like. Any other bond to one counts as another species, and so as another step. Whether such a layer would form, or last at a process's temperature, isn't tested here. Each reactant and product is at its lowest found, in a cell of its own with the whole layer.", "the_layer_alone_in_rev-vdW-DF2": {"copies_by_their_bonds": {"C to 1 Ru": 4}}, "search": "The learned potential PET-MAD began 18 scans and 40 guesses with the bonds half made, tried tops in 112 further arrangements of the spectators, and refined the lowest. DFT tried 3 of its lowest paths, and a lower one may exist. Moves between sites, of the spectators too, are taken to be faster than the step.", "known_errors": ["Against 15 barriers of small molecules on Ru, Rh, Ir and NiAl, derived from measurements (three are those of functionals that match molecular beams, one of them RPBE), the mean absolute error was 0.41 eV (46% of the mean size) in rev-vdW-DF2, 0.50 (55%) in r²SCAN+rVV10, 0.35 (39%) in optB88-vdW and 0.16 (18%) in RPBE. On average rev-vdW-DF2 put the 7 from the gas 0.56 eV (77%) too low, the 5 splittings on the surface 0.29 eV (31%) too low and the 3 recombinations 0.28 eV (22%) too high. In rev-vdW-DF2, 29 differences between them of over 0.2 eV (0.87 on average) were 58% off, and 86% had the right sign. So rev-vdW-DF2 missed our pass mark (0.2 eV and 25%, with differences under 50% off and 85% right in sign). RPBE met it. Trends between faces are barely tested. No measured case had a halogen, a precursor or a large ligand, or was on Mo or a silicide.", "That check is of clean faces. Among spectators only two values were checked, water's binding among O on Ru and CO's barrier to burning among O on Rh (with 0.44 of a layer, against the measured 0.5), and the mean absolute error was 0.18 eV (20% of the mean size) in rev-vdW-DF2, 0.33 (37%) in r²SCAN+rVV10, 0.18 (21%) in optB88-vdW and 0.27 (30%) in RPBE. These are too few for a pass.", "A lower arrangement may exist. A fragment that is no step's reactant has seldom had such a start.", "Of 161 random states and tops on covered faces, a search twice as long from another seed found one lower by over 0.1 eV for 29 (18%), by 1.12 eV at most, and only a higher one for 25. It found one for 1 of the 2 that had none.", "In 14 random cases with no spin in the narrower cells, VASP's r²SCAN+rVV10 gave the saddles' heights over their two ends within 0.008 eV of this program's on average (1.0% of their mean size), and 0.04 eV at worst."], "outcome": "The top is a saddle that was converged on DFT's forces, with a negative curvature along its mode. DFT relaxations from its two sides gave the structures before and after it. Those could stop at 0.05 eV/Å, so either may be a shelf and no true minimum.", "top_above_the_reactants_eV": {"covered": {"rev-vdW-DF2": 1.1, "r²SCAN+rVV10": 1.1, "optB88-vdW": 1.04, "RPBE": 1.0, "range": "0.10 eV, 9% of their mean size (0.06 eV without RPBE)"}, "clean": {"rev-vdW-DF2": 1.04, "r²SCAN+rVV10": 1.07, "optB88-vdW": 1.03, "RPBE": 1.05}}, "top_above_the_products_eV": {"covered": {"rev-vdW-DF2": 1.22, "r²SCAN+rVV10": 1.35, "optB88-vdW": 1.22, "RPBE": 1.12, "range": "0.23 eV, 19% of their mean size (0.13 eV without RPBE)"}, "clean": {"rev-vdW-DF2": 1.35, "r²SCAN+rVV10": 1.48, "optB88-vdW": 1.36, "RPBE": 1.31}}, "reaction_energy_eV": {"covered": {"rev-vdW-DF2": -0.12, "r²SCAN+rVV10": -0.25, "optB88-vdW": -0.18, "RPBE": -0.12, "range": "0.13 eV, 78% of their mean size (0.13 eV without RPBE)", "signs": "agree"}, "clean": {"rev-vdW-DF2": -0.3, "r²SCAN+rVV10": -0.41, "optB88-vdW": -0.32, "RPBE": -0.26}}, "rise_of_the_top_from_the_clean_face_eV": {"rev-vdW-DF2": 0.12, "r²SCAN+rVV10": 0.16, "optB88-vdW": 0.12, "RPBE": 0.25, "range": "0.13 eV, 80% of their mean size (0.04 eV without RPBE)", "signs": "agree"}, "rates": {"about": "By transition-state theory, at kT/h over the highest in free energy of the top and the two sides, with no tunnelling, diffusion or count of equivalent paths. Where two fragments meet, a constant is per site, and is to be multiplied by both coverages. The adsorbate's atoms vibrate harmonically on a rigid slab, with imaginary modes and those under 50 cm⁻¹ raised to that, which understates the entropy of what is loosely bound. They leave out the layer's own vibrations and the entropy of its arrangements.", "°C": [200, 300, 400], "forward": {"rev-vdW-DF2_zero_point_change_to_the_top_eV": -0.05, "rev-vdW-DF2_prefactor_over_the_top_at_300_°C_per_s": "5.4e+12", "log10_rate_constant_per_s": {"rev-vdW-DF2": [1.5, 3.5, 4.9], "r²SCAN+rVV10": [1.5, 3.5, 4.9], "optB88-vdW": [2.2, 4.0, 5.4], "RPBE": [2.6, 4.4, 5.7], "range": [1.1, 0.9, 0.8], "range_without_RPBE": [0.7, 0.5, 0.5]}}, "backward": {"rev-vdW-DF2_zero_point_change_to_the_top_eV": -0.01, "rev-vdW-DF2_prefactor_over_the_top_at_300_°C_per_s": "8.2e+12", "log10_rate_constant_per_s": {"rev-vdW-DF2": [0.0, 2.3, 3.9], "r²SCAN+rVV10": [-1.4, 1.1, 2.9], "optB88-vdW": [0.0, 2.3, 3.9], "RPBE": [1.0, 3.1, 4.6], "range": [2.4, 2.0, 1.7], "range_without_RPBE": [1.4, 1.2, 1.0]}}}, "in_rev-vdW-DF2": {"apart": {"CHC*": "C to 3 Ru (×2)", "CH*": "C to 3 Ru", "C*": "C to 3 Ru"}, "along_the_path": {"before": {"eV_against_the_top_on_the_structures_mesh": -1.02, "parting_C1–C2_Å": 1.4, "bonded": "C to 3 Ru (×2)"}, "top": {"eV_against_the_top_on_the_structures_mesh": 0.0, "parting_C1–C2_Å": 2.1, "bonded": "C to 3 Ru; C to 2 Ru"}, "after": {"eV_against_the_top_on_the_structures_mesh": -1.0, "parting_C1–C2_Å": 2.95, "bonded": "C to 3 Ru (×2)"}}, "at_the_top": {"bonds_to_the_slab_Å": {"C1–Ru(s)": [1.91, 1.93, 1.99], "C2–Ru(s)": [1.92, 2.02]}, "own_bonds_Å": {"C2–H3": 1.1}, "bader_charge_e": -0.86, "bader_charges_e": {"C1": -0.56, "C2": -0.42, "H3": 0.12}, "work_function_eV": {"the_layer_alone": 5.94, "with_it": 5.83}, "wavenumbers_cm-1": "278i 376 418 488 547 613 678 828 3034", "to_the_nearest_spectators_Å": ["C2–C(l) 3.54", "C2–C(l) 3.72", "C1–C(l) 4.18"], "structure_Å": "C1 0.00 0.00 1.00; C2 -1.47 1.45 1.37; H3 -1.46 1.36 2.47; Ru(s) -1.46 -0.73 -0.03; Ru(s) 1.42 -0.73 -0.05; Ru(s) -0.02 1.71 -0.01; Ru(s) -2.75 1.67 -0.04; C(l) -4.21 -0.74 1.91; C(l) 1.12 4.08 1.87; C(l) 2.69 -3.08 1.89"}}, "run_times": ["a search for a fragment's layers with the learned potential PET-MAD (104 atoms): 2,716 s on 16 vCPUs (AMD EPYC).", "anneals by molecular dynamics, and relaxations with a learned potential, and not DFT (72 atoms): 202 s on one shared H100.", "relaxations with a learned potential, and not DFT (72 atoms): 1 s on one shared H100.", "rev-vdW-DF2 relaxation of a slab in our DFT code, 4 runs (72 atoms): 74 to 137 s each on 16 vCPUs (AMD EPYC).", "rev-vdW-DF2 single point on a slab in our DFT code, with a search for lower electronic states, 3 runs (72 to 75 atoms): 20 to 278 s each on 16 vCPUs (AMD EPYC, Intel Xeon).", "a search for a fragment's poses with the learned potential PET-MAD (67 atoms): 72 s on 16 vCPUs (AMD EPYC).", "a search for a step's saddles with the learned potential PET-MAD, 2 runs (67 to 75 atoms): 222 to 630 s each on 16 vCPUs (AMD EPYC).", "a search for a fragment's poses among spectators with the learned potential PET-MAD (75 atoms): 385 s on 16 vCPUs (Intel Xeon).", "rev-vdW-DF2 search for a saddle and its ends in our DFT code, with the learned potential PET-MAD choosing the steps (75 atoms): 480 s on 16 vCPUs (AMD EPYC).", "r²SCAN+rVV10 single point on a slab in our DFT code, with a search for lower electronic states, 2 runs (72 to 75 atoms): 102 to 132 s each on 16 vCPUs (AMD EPYC).", "optB88-vdW single point on a slab in our DFT code, with a search for lower electronic states, 2 runs (72 to 75 atoms): 41 to 51 s each on 16 vCPUs (AMD EPYC).", "RPBE single point on a slab in our DFT code, with a search for lower electronic states, 2 runs (72 to 75 atoms): 32 to 38 s each on 16 vCPUs (AMD EPYC).", "rev-vdW-DF2 force constants of an adsorbate by finite differences in our DFT code (75 atoms): 269 s on 16 vCPUs (AMD EPYC)."]}